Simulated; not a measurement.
{"formula": "NaSc2PaS6", "space_group": "R3", "property": "band gap", "method": {"name": "HSE06, without phonons or spin–orbit coupling, but for the values that name the coupling", "program": "dft", "known_error": "In our three tests on gaps that end in an empty f level, HSE06 without spin–orbit coupling lay 0 to 1.1 eV above the measured optical gap."}, "notes": ["HSE06's band edges were sought on its k-mesh, at points where the ground state's bands lie at or near their edges, and where its own levels pointed to a narrower gap. So a place that symmetry doesn't fix is usually taken from those bands, and is only rough.", "The change that spin–orbit coupling makes to the gap is from HSE06 made self-consistent with it.", "Coordinates of k are in the reciprocal axes of the conventional cell.", "The remaining notes are on the crystal's structure and ground state.", "Few compounds of Pa have been made, so a missing competing phase is likelier than usual."], "structure": {"cell": {"a": 6.689, "c": 17.936}, "sites": [["Na", "3a", 0, 0, 0], ["Sc", "3a", 0, 0, 0.2052], ["Sc", "3a", 0, 0, 0.7133], ["Pa", "3a", 0, 0, 0.5173], ["S", "9b", 0.0272, 0.3455, 0.7841], ["S", "9b", 0.0659, 0.7163, 0.2819]], "relaxed_in": "r²SCAN", "starting_structure": "a calculated one from the Alexandria database"}, "values": {"band_gap_eV": 2.97, "gap_type": "indirect", "valence_top_at": "zone-boundary point k = (0.5, 0, 0.5)", "conduction_bottom_at": "near k = (0.33, 0.17, 0.83)", "least_direct_gap_eV": 3.03, "least_direct_gap_at": "near k = (0.33, 0.17, 0.83)", "band_gap_with_spin_orbit_eV": 2.9, "least_direct_gap_with_spin_orbit_eV": 2.94}, "ground_state": {"method": "r²SCAN", "program": "dft", "energy_above_hull_meV_per_atom": 52, "band_gap_eV": 2.11, "band_gap_with_spin_orbit_eV": 1.98, "magnetic_order": "none"}, "notes_on_the_results": {"notes": ["At their nearest, the two edges' k-points lie 0.22 Å⁻¹ apart."]}, "run_times": {"this_property": ["HSE06 single point with band energies, 2 runs (10 atoms): 36 s (16 k-points, bands at 4 k-points) and 2.2 min (50 k-points, bands at 5 k-points) on 16 vCPUs (Intel Xeon).", "HSE06+SOC single point with band energies (10 atoms, 16 k-points, bands at 4 k-points): 2.7 min on 16 vCPUs (Intel Xeon).", "Together these used 87 vCPU-minutes."]}}